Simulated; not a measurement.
{"material": "amorphous SiO₂/largely crystalline HfO₂ with an oxide layer of 50% Nb and 50% Tb", "family": "dipole layers between amorphous silica and largely crystalline hafnia", "design": {"dopant": "Nb", "codopant": "Tb", "share": 50}, "added_cations_1e14_per_cm2": {"Nb": 3.63, "Tb": 3.63}, "method": "Learned potentials made this structure. NEP89 quenched the two films, and PET-MAD relaxed them, and then, with every mass set to 25 u, melted the middle of the stack at 5000 K, held it at 3200 K for 4.5 ps, cooled it to 1400 K in 9 ps and then to 100 K, and relaxed it. r²SCAN in our DFT code at 500 eV (PAW, Γ point, dipole correction) then relaxed it for up to 12 steps, towards 0.12 eV/Å. Atoms tagged 0 stayed where the potentials put them, and those tagged 2 moved as one body. The undoped stacks' and crystalline oxides' values were calculated beforehand in our DFT code, with the same PAW files. A threshold shift is the vacuum step of a blank, which is the same stack with a layer of HfO₂, less this stack's. The learned potential is poor for open 4f shells, so it melted Y in place of Tb, and only the DFT relaxation tells the two apart. There Tb is trivalent, with its 4f electrons held in the core, so their levels are left out of the gap.", "check_against_measurements": "This method missed its check: for six elements, differences between mean shifts were 0.32 V off, where 0.25 was allowed and predicting no change gives 0.44. That supports a large change's direction, and not its size. The other quantities are unchecked. No measured shift was compared for Nb. No measured shift was compared for Tb.", "limits": "There is no silicon channel, gate metal or fixed charge, and the layer was put at the interface by hand. The potentials have no explicit long-range electrostatics. PET-MAD's energies favour large dipoles more than r²SCAN's do, so it probably exaggerates differences between layers. The slab's free faces can set its gap. The melt's height is fixed by an assumed volume for each oxide, which the added thickness mostly repeats.", "note": "This is one small glass. Its step scatters from glass to glass by 0.6 to 1.2 V, depending on the layer, so only the mean of many is a prediction. A state's shares are as our DFT code divides it among the atoms, and another division would give other shares.", "caution": "Some of these results are doubtful; see the notes after them.", "zero_of_the_shifts": "The blank only adds HfO₂ to HfO₂, which should shift nothing, yet its vacuum step lies 0.26 ± 0.05 V from that of the stack with no layer, for an unknown cause. So the zero of these shifts is unsure by about that much, and those from the blank were mostly more negative than the measured ones. This layer's mean shift is negative from the blank and positive from the stack with no layer, so the calculation doesn't show which way it moves a threshold.", "threshold_shift_of_all_cells_V": {"mean": -0.138, "standard_error": 0.072, "cells": 128, "mean_from_the_stack_with_no_layer": 0.127}, "r2SCAN": {"vacuum_step_hafnia_less_silica_eV": -0.13, "slab_gap_eV": 2.791, "highest_filled_state_shares": {"O": 0.95, "Si": 0.0, "Hf": 0.05, "Tb": 0.0, "Nb": 0.0}, "lowest_empty_state_shares": {"O": 0.32, "Si": 0.02, "Hf": 0.01, "Tb": 0.02, "Nb": 0.63}, "threshold_shift_V": -0.324, "largest_force_left_eV_per_angstrom": 0.532, "dopants": {"Nb": {"effective_coordination_number": 4.6, "oxygen_bond_angstrom": 1.925, "share_of_its_oxygens_on_Si": 0.33, "share_of_its_oxygens_on_Hf": 0.62}, "Tb": {"effective_coordination_number": 4.51, "oxygen_bond_angstrom": 2.241, "share_of_its_oxygens_on_Si": 0.62, "share_of_its_oxygens_on_Hf": 0.33}}, "Si_O_Si_bridges": 39, "oxygens_on_one_Si": 18, "O_O_bonds": 0}, "structure_from_the_learned_potentials": {"cell_angstrom": [10.5, 10.5, 30.0], "elements": "O O Si Si Si O O O Si O O Si O O Si O Si O Si Si O O O O O Si O Si O O O O Si O Si Si O O Si O O O O Si O O O O O O Si O O Si O O O O O O Si O Si O Si Si O O O Si Si O O O O O O O Hf O O Hf O Hf O Hf Hf O Hf O Hf Hf O O Hf O O O Hf O O O O O O Hf O O Hf O O Hf O O Hf O Hf O Hf O Hf Hf Hf O Hf O Hf O O O Hf O O O O O O O O O Hf O O Hf O O O Tb O O Nb Tb O O O Nb Tb O Nb O O O Tb O Nb O O O", "tags": "111000111001100110111010000111100000001000100111101011110011111010111000221111211121221112211211222122211221112111112111122122111212121122111112111111111111111111111111", "positions_angstrom": [[4.191, 9.734, 10.976], [8.962, 10.089, 11.245], [7.04, 5.551, 13.658], [5.177, 0.056, 7.082], [10.236, 8.836, 7.468], [8.065, 0.122, 8.781], [1.764, 2.244, 14.023], [1.879, 0.321, 10.795], [5.724, 2.496, 11.794], [1.141, 4.42, 7.862], [4.697, 5.555, 5.902], [0.337, 2.743, 13.443], [10.011, 1.425, 9.6], [2.021, 5.082, 5.497], [1.091, 3.98, 6.295], [1.663, 8.359, 15.37], [6.352, 8.416, 13.438], [6.965, 6.523, 7.045], [9.341, 10.429, 9.761], [4.906, 4.81, 9.734], [1.082, 6.23, 9.677], [5.476, 10.496, 8.645], [8.054, 6.729, 9.645], [4.266, 1.364, 6.683], [8.49, 2.088, 7.052], [3.159, 6.142, 6.027], [2.283, 10.496, 5.712], [4.975, 0.399, 10.118], [0.118, 5.767, 15.593], [10.445, 2.029, 12.052], [1.773, 8.397, 11.753], [9.384, 10.019, 6.672], [2.674, 8.983, 6.225], [4.204, 9.258, 6.803], [2.622, 1.268, 6.695], [8.585, 3.684, 6.709], [8.774, 4.814, 7.889], [2.877, 6.382, 7.614], [2.36, 1.483, 9.778], [6.706, 0.15, 6.476], [2.934, 7.616, 5.343], [1.292, 8.655, 7.057], [10.2, 9.846, 13.788], [8.154, 0.487, 7.203], [1.854, 2.555, 6.117], [7.464, 5.689, 12.024], [3.304, 4.793, 9.577], [6.574, 8.06, 11.796], [5.588, 3.719, 10.74], [9.471, 7.399, 7.275], [2.17, 2.549, 15.57], [7.084, 4.106, 6.118], [5.447, 6.251, 10.288], [10.492, 2.651, 10.522], [6.13, 1.091, 11.03], [2.798, 5.463, 17.133], [10.009, 3.853, 5.862], [5.543, 4.683, 8.265], [4.854, 8.396, 14.039], [0.441, 4.384, 13.267], [6.846, 6.74, 10.895], [3.665, 3.35, 15.475], [2.698, 9.723, 11.661], [2.164, 1.002, 8.255], [0.87, 5.711, 14.144], [2.068, 5.464, 8.678], [1.572, 2.829, 10.16], [3.951, 1.662, 9.954], [7.134, 9.752, 13.776], [8.352, 6.4, 7.908], [6.032, 5.204, 6.792], [10.206, 9.215, 9.049], [9.434, 3.327, 23.012], [1.928, 10.188, 22.393], [4.569, 3.786, 19.689], [9.724, 4.03, 10.55], [7.653, 4.502, 21.065], [5.177, 9.392, 20.068], [3.37, 8.588, 22.842], [0.049, 6.041, 18.822], [6.88, 2.846, 15.836], [6.312, 7.548, 20.525], [10.012, 8.672, 24.657], [5.833, 3.696, 21.495], [1.958, 1.593, 24.318], [3.139, 1.552, 22.655], [0.695, 0.056, 20.723], [5.021, 5.636, 21.768], [8.723, 4.918, 19.334], [4.187, 3.37, 22.808], [8.745, 1.409, 22.807], [8.679, 9.356, 18.902], [2.786, 8.228, 20.936], [6.869, 4.744, 23.553], [5.982, 0.002, 21.735], [5.002, 0.945, 15.083], [9.824, 7.022, 22.771], [7.271, 7.735, 24.583], [5.996, 6.608, 23.632], [2.3, 5.17, 20.552], [9.939, 10.163, 22.517], [1.563, 3.544, 22.519], [2.039, 8.64, 24.472], [6.94, 1.949, 21.993], [2.185, 1.246, 16.529], [0.685, 6.914, 24.232], [1.782, 6.803, 22.533], [7.627, 9.174, 20.792], [3.574, 5.394, 18.975], [9.717, 8.192, 17.401], [1.951, 5.019, 24.541], [0.713, 6.994, 17.199], [7.166, 8.868, 17.815], [7.655, 6.683, 19.271], [3.708, 1.828, 19.258], [4.719, 6.96, 19.318], [8.778, 5.231, 22.773], [7.783, 0.708, 18.902], [0.884, 3.431, 20.556], [2.03, 2.949, 18.781], [0.953, 6.951, 20.527], [3.082, 5.164, 22.833], [0.57, 3.376, 24.213], [0.218, 6.895, 13.19], [8.441, 8.531, 23.178], [9.954, 1.411, 24.5], [9.16, 3.844, 15.806], [10.154, 5.141, 21.054], [2.672, 10.456, 19.278], [7.438, 10.325, 23.176], [0.411, 1.943, 17.771], [9.975, 5.202, 24.553], [10.416, 8.663, 20.302], [5.455, 8.379, 22.395], [7.477, 6.916, 22.15], [2.142, 1.742, 20.902], [4.0, 6.755, 23.893], [4.366, 0.012, 23.08], [10.114, 1.707, 21.193], [2.098, 7.43, 18.741], [4.014, 5.43, 15.497], [8.535, 5.085, 17.238], [4.719, 1.51, 20.976], [0.746, 10.261, 24.106], [6.881, 2.482, 12.998], [3.956, 8.893, 17.301], [5.206, 1.582, 17.958], [7.348, 6.998, 16.894], [5.595, 4.852, 14.053], [9.563, 2.339, 14.331], [1.032, 8.707, 13.622], [3.687, 9.696, 15.309], [7.073, 7.103, 14.228], [10.434, 0.284, 18.78], [2.599, 10.024, 13.303], [7.077, 2.001, 17.805], [8.496, 0.655, 13.013], [7.187, 3.467, 18.813], [5.462, 2.567, 14.538], [2.455, 5.88, 14.28], [4.468, 2.465, 12.811], [8.255, 4.823, 14.36], [10.073, 6.013, 11.054], [9.039, 2.128, 16.974], [3.617, 8.808, 19.084], [5.415, 6.113, 16.615], [0.826, 3.329, 16.165], [10.042, 3.297, 19.048]]}, "structure_after_r2SCAN": {"cell_angstrom": [10.5, 10.5, 30.0], "elements": "O O Si Si Si O O O Si O O Si O O Si O Si O Si Si O O O O O Si O Si O O O O Si O Si Si O O Si O O O O Si O O O O O O Si O O Si O O O O O O Si O Si O Si Si O O O Si Si O O O O O O O Hf O O Hf O Hf O Hf Hf O Hf O Hf Hf O O Hf O O O Hf O O O O O O Hf O O Hf O O Hf O O Hf O Hf O Hf O Hf Hf Hf O Hf O Hf O O O Hf O O O O O O O O O Hf O O Hf O O O Tb O O Nb Tb O O O Nb Tb O Nb O O O Tb O Nb O O O", "tags": "111000111001100110111010000111100000001000100111101011110011111010111000221111211121221112211211222122211221112111112111122122111212121122111112111111111111111111111111", "positions_angstrom": [[4.401, 9.883, 11.007], [9.02, 10.145, 11.245], [7.423, 5.65, 13.551], [5.177, 0.056, 7.082], [10.236, 8.836, 7.468], [8.065, 0.122, 8.781], [2.109, 2.424, 13.665], [2.025, 0.403, 10.789], [5.979, 2.618, 11.738], [1.141, 4.42, 7.862], [4.697, 5.555, 5.902], [0.6, 2.8, 13.23], [10.069, 1.399, 9.502], [2.021, 5.082, 5.497], [1.091, 3.98, 6.295], [2.087, 8.406, 15.222], [6.493, 8.369, 13.456], [6.965, 6.523, 7.045], [9.359, 10.44, 9.74], [4.934, 4.879, 9.732], [1.078, 6.229, 9.667], [5.476, 10.496, 8.645], [8.074, 6.786, 9.581], [4.266, 1.364, 6.683], [8.49, 2.088, 7.052], [3.159, 6.142, 6.027], [2.283, 10.496, 5.712], [5.093, 0.542, 10.089], [0.504, 5.835, 15.403], [10.554, 2.032, 11.923], [2.037, 8.481, 11.695], [9.384, 10.019, 6.672], [2.674, 8.983, 6.225], [4.204, 9.258, 6.803], [2.622, 1.268, 6.695], [8.585, 3.684, 6.709], [8.774, 4.814, 7.889], [2.877, 6.382, 7.614], [2.448, 1.548, 9.739], [6.706, 0.15, 6.476], [2.934, 7.616, 5.343], [1.292, 8.655, 7.057], [10.434, 9.865, 13.756], [8.154, 0.487, 7.203], [1.854, 2.555, 6.117], [7.672, 5.779, 11.9], [3.329, 4.843, 9.594], [6.627, 8.067, 11.806], [5.707, 3.84, 10.714], [9.471, 7.399, 7.275], [2.615, 2.707, 15.195], [7.084, 4.106, 6.118], [5.492, 6.326, 10.263], [10.53, 2.645, 10.397], [6.299, 1.25, 10.896], [3.117, 5.783, 16.702], [10.009, 3.853, 5.862], [5.543, 4.683, 8.265], [5.033, 8.042, 14.167], [0.634, 4.457, 13.007], [6.908, 6.803, 10.833], [4.039, 3.604, 15.202], [2.902, 9.836, 11.624], [2.164, 1.002, 8.255], [1.15, 5.75, 13.912], [2.068, 5.464, 8.678], [1.609, 2.876, 10.067], [4.036, 1.773, 9.887], [7.108, 9.809, 13.736], [8.352, 6.4, 7.908], [6.032, 5.204, 6.792], [10.206, 9.215, 9.049], [10.264, 3.533, 22.723], [2.758, 10.394, 22.104], [5.16, 4.024, 19.31], [9.699, 3.981, 10.427], [8.498, 4.635, 20.869], [5.884, 9.638, 19.821], [4.2, 8.794, 22.552], [0.626, 6.242, 18.575], [7.392, 2.99, 15.664], [7.034, 7.755, 20.27], [10.842, 8.878, 24.367], [6.633, 3.861, 21.097], [2.789, 1.799, 24.029], [3.97, 1.758, 22.366], [1.49, 0.231, 20.435], [5.874, 5.851, 21.434], [9.429, 5.021, 19.132], [5.018, 3.576, 22.518], [9.575, 1.615, 22.518], [9.426, 9.488, 18.67], [3.564, 8.426, 20.643], [7.699, 4.95, 23.263], [6.816, 0.229, 21.45], [5.414, 1.115, 14.988], [10.655, 7.228, 22.481], [8.101, 7.941, 24.294], [6.826, 6.814, 23.342], [3.035, 5.378, 20.129], [10.769, 10.369, 22.227], [2.393, 3.75, 22.229], [2.87, 8.846, 24.182], [7.759, 2.141, 21.689], [2.677, 1.34, 16.07], [1.515, 7.12, 23.942], [2.612, 7.009, 22.244], [8.404, 9.355, 20.55], [4.326, 5.68, 18.413], [10.38, 8.436, 17.181], [2.781, 5.225, 24.252], [1.318, 7.133, 16.962], [7.756, 8.847, 17.853], [8.254, 6.672, 19.091], [4.431, 2.09, 19.007], [5.462, 7.186, 19.005], [9.608, 5.437, 22.483], [8.404, 0.793, 18.606], [1.694, 3.646, 20.256], [2.678, 3.024, 18.42], [1.712, 7.087, 20.262], [3.912, 5.37, 22.543], [1.4, 3.582, 23.923], [0.456, 6.98, 13.066], [9.271, 8.737, 22.889], [10.784, 1.617, 24.21], [9.635, 4.004, 15.613], [10.962, 5.313, 20.795], [3.36, 10.646, 18.978], [8.268, 10.531, 22.886], [1.026, 2.105, 17.508], [10.805, 5.408, 24.264], [11.182, 8.845, 20.035], [6.285, 8.585, 22.105], [8.302, 7.124, 21.856], [2.971, 1.974, 20.619], [4.83, 6.961, 23.604], [5.196, 0.218, 22.79], [10.954, 1.901, 20.904], [2.793, 7.588, 18.458], [4.35, 5.775, 15.116], [8.933, 5.141, 17.069], [5.547, 1.761, 20.666], [1.576, 10.467, 23.816], [7.205, 2.601, 12.864], [4.628, 8.98, 17.039], [5.845, 1.699, 17.664], [7.595, 6.973, 16.946], [5.981, 4.992, 13.952], [9.922, 2.39, 14.229], [1.302, 8.763, 13.54], [4.017, 9.904, 15.217], [7.446, 7.174, 14.175], [11.102, 0.471, 18.537], [2.842, 10.124, 13.25], [7.699, 2.162, 17.65], [8.688, 0.667, 13.068], [7.727, 3.508, 18.863], [5.864, 2.746, 14.49], [2.739, 5.877, 13.9], [4.784, 2.575, 12.806], [8.686, 4.915, 14.12], [10.092, 5.932, 11.085], [9.588, 2.328, 16.821], [4.343, 9.021, 18.864], [5.639, 5.857, 16.704], [1.312, 3.462, 15.866], [10.758, 3.474, 18.799]]}, "notes_on_the_results": {"known_limit": "Where our DFT code holds a lanthanide's 4f shell in the core, it uses pslibrary's PAW files with an added f projector. That projector was set by agreement with VASP, so a repeat in VASP isn't wholly independent. "}, "run_times": ["melt and quench of 2 cells with the learned potential PET-MAD, 64 runs (168 atoms): 2,110 to 5,756 s each on 4 vCPUs (AMD EPYC, Intel Xeon).", "r²SCAN relaxation in our DFT code, 128 runs (168 atoms): 141 to 1,227 s each on 16 vCPUs (AMD EPYC, Intel Xeon).", "HSE06 single point in our DFT code, 4 runs (168 atoms): 643 to 1,823 s each on 16 vCPUs (AMD EPYC, Intel Xeon)."]}